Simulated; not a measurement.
{"formula": "C10H12I2N2", "space_group": "P-1", "property": "band gap", "method": {"name": "HSE06, without phonons or spin–orbit coupling, but for the values that name the coupling", "program": "dft", "known_error": ""}, "notes": ["HSE06's band edges were sought on its k-mesh, at points where the ground state's bands lie at or near their edges, and where its own levels pointed to a narrower gap. So a place that symmetry doesn't fix is usually taken from those bands, and is only rough.", "The change that spin–orbit coupling makes to the gap is from HSE06 made self-consistent with it.", "Coordinates of k are in the reciprocal axes of the conventional cell."], "values": {"band_gap_eV": 3.29, "gap_type": "indirect, but nearly direct", "valence_top_at": "near k = (0.17, 0.47, 0.22)", "conduction_bottom_at": "near k = (0.41, −0.2, 0.41)", "least_direct_gap_eV": 3.31, "least_direct_gap_at": "near k = (0.36, −0.25, 0.37)", "band_gap_with_spin_orbit_eV": 3.06, "least_direct_gap_with_spin_orbit_eV": 3.08}, "structure": {"cell": {"a": 7.161, "b": 9.048, "c": 10.871, "alpha": 68.06, "beta": 74.51, "gamma": 67.91}, "sites": [["C", "2i", 0.2351, 0.1628, 0.1956], ["C", "2i", 0.2401, 0.0813, 0.1105], ["C", "2i", 0.2491, 0.3281, 0.1486], ["C", "2i", 0.2573, 0.1594, 0.9715], ["C", "2i", 0.2529, 0.4098, 0.0067], ["C", "2i", 0.2515, 0.5785, 0.9512], ["C", "2i", 0.2509, 0.6662, 0.0299], ["C", "2i", 0.2598, 0.3218, 0.9213], ["C", "2i", 0.2614, 0.4223, 0.2242], ["C", "2i", 0.2599, 0.5857, 0.1673], ["H", "2i", 0.0862, 0.1398, 0.3922], ["H", "2i", 0.1836, 0.9606, 0.3561], ["H", "2i", 0.1628, 0.3148, 0.4277], ["H", "2i", 0.2276, 0.9556, 0.1524], ["H", "2i", 0.2487, 0.7958, 0.9855], ["H", "2i", 0.2502, 0.6376, 0.8441], ["H", "2i", 0.2627, 0.0934, 0.9048], ["H", "2i", 0.2646, 0.387, 0.8145], ["H", "2i", 0.2689, 0.6511, 0.2303], ["H", "2i", 0.3054, 0.4325, 0.4011], ["H", "2i", 0.3432, 0.0364, 0.3792], ["H", "2i", 0.4199, 0.243, 0.3794], ["N", "2i", 0.2108, 0.0717, 0.3385], ["N", "2i", 0.2894, 0.3469, 0.3657], ["I", "2i", 0.2177, 0.6508, 0.5277], ["I", "2i", 0.2739, 0.0059, 0.6737]], "relaxed_in": "r²SCAN+rVV10", "starting_structure": "a measured one from the Crystallography Open Database"}, "ground_state": {"method": "r²SCAN+rVV10", "program": "dft", "energy_above_hull_meV_per_atom": 164, "band_gap_eV": 2.61, "band_gap_with_spin_orbit_eV": 2.4, "magnetic_order": "none"}, "notes_on_the_results": {"notes": ["At their nearest, the two edges' k-points lie 0.27 Å⁻¹ apart."]}, "run_times": {"this_property": ["HSE06 single point with band energies (52 atoms, 18 k-points, bands at 10 k-points): 32 s on 32 vCPUs (Intel Xeon).", "HSE06 single point with band energies (52 atoms, 8 k-points, bands at 4 k-points): 67 s on 16 vCPUs (Intel Xeon).", "HSE06+SOC single point with band energies (52 atoms, 8 k-points, bands at 4 k-points): 3.0 min on 32 vCPUs (Intel Xeon).", "Together these used 2.2 vCPU-hours."]}}